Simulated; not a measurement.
{"material": "α-In₂Se₃-type In₂S₃ (fourfold side up) on α-In₂Se₃-type In₂S₃ (fourfold side down), antiparallel, in a vertical field", "series": ["α-In₂Se₃-type In₂S₃ (fourfold side up) on α-In₂Se₃-type In₂S₃ (fourfold side down), antiparallel: the vertical field changes"], "method": "Plane-wave PAW DFT in VASP, for free-standing layers, in r²SCAN+rVV10, rev-vdW-DF2 and LDA at 380 eV and 12×12 k-points. Each method's structures were relaxed with no field or carriers, and their atoms are held, so only the electrons respond. A uniform field is applied across the layers, with a dipole correction. The stated field is the one in the vacuum, which is D/ε₀, and is positive upward. HSE06 gives single points on the r²SCAN+rVV10 structures, at 350 eV and 6×6 k-points. Levels are generalised Kohn–Sham ones, on the mesh and the lines of symmetry, or for HSE06 on its mesh and at the main method's edges and valleys. There is no spin or spin–orbit coupling. Each layer's type of structure is assumed, and it may never have been made in that form. The FFT grids are set by hand, so that compared runs share them, and VASP warns wherever one is under its accurate size.", "definitions": "A stacking's letters are its planes' sites from the bottom, with capitals for the anions and a space between layers. Two layers are parallel if the sites run the same way from the first plane of each to its second. In the eclipsed stacking the facing anions lie over each other, and the hollow ones are a third and two thirds of the cell's long diagonal from it. The bridge lies midway between the hollows. The second hollow is the first's mirror image, and so has these gaps and energies, and the opposite steps, at the opposite fields. The potential's step is the electrostatic potential in the vacuum above less that below, and so is positive where the dipole points up. Here the applied field's own drop is taken out, so the step has the layers' own dipole and the induced one. The screened thickness is the step's slope against the field, which for a uniform slab is its thickness times 1 − 1/ε. A gap is null where it wasn't calculated, or where the vacuum's own levels come near the conduction edge. Each list runs over the stated points.", "known_errors": ["The response to a field wasn't checked against measurements. With no field, r²SCAN+rVV10's steps are 10% off measured ones in bilayers and 20% in thicker stacks, for BN and dichalcogenides. It puts MoS₂'s above those of WS₂, MoSe₂ and WSe₂, where the one study of all four puts it lowest.", "With the atoms held, the lattice's own response is missing.", "Band edges and gaps weren't checked against measurements. These methods' gaps, HSE06's included, are usually under a free layer's quasiparticle gap."], "fields_V_per_nm": [-2, -1, -0.4, 0, 0.4, 1, 2], "first hollow (AbBcA BaCcB)": {"potential's_step_mV": {"r²SCAN+rVV10": [-3094.8, -1549.0, -621.7, -3.6, 614.4, 1541.9, 3088.1], "LDA": [-3137.5, -1559.6, -613.3, 17.5, 648.5, 1594.9, 3172.9], "HSE06": [-3063.2, null, null, -9.8, null, null, 3044.2]}, "screened_thickness_A": {"r²SCAN+rVV10": 15.46, "LDA": 15.78, "HSE06": 15.27}, "gap_eV": {"r²SCAN+rVV10": [1.307, 1.4, 1.434, 1.441, 1.431, 1.395, 1.298], "LDA": [0.795, 0.844, 0.862, 0.866, 0.863, 0.849, 0.802], "HSE06": [1.745, null, null, 1.932, null, null, 1.724]}}, "energies_meV_per_cell": {"the bridge over the first hollow (AbBcA BaCcB)": {"r²SCAN+rVV10": [21.47, 21.48, 21.47, 21.46, 21.45, 21.42, 21.37], "LDA": [22.39, 22.56, 22.65, 22.7, 22.75, 22.81, 22.88]}}, "r²SCAN+rVV10_structure_of_the_first_hollow": {"cell_A": [[3.3495, -1.9338, 0.0], [3.3495, 1.9338, 0.0], [0.0, 0.0, 30.0]], "fractional_positions": {"S": "0.0000 0.0000 0.2382; 0.3333 0.3333 0.3559; 0.0000 0.0000 0.4502; 0.3333 0.3333 0.5498; 0.6667 0.6667 0.6441; 0.3333 0.3333 0.7618", "In": "0.3333 0.3333 0.2765; 0.6667 0.6667 0.4102; 0.0000 0.0000 0.5898; 0.6667 0.6667 0.7235"}}, "run_times": ["r²SCAN+rVV10 relaxation in VASP, 2 runs (5 atoms): 184 to 215 s each on 8 vCPUs (AMD EPYC).", "r²SCAN+rVV10 relaxation in VASP, 2 runs (10 atoms): 567 to 820 s each on 16 vCPUs (AMD EPYC).", "r²SCAN+rVV10 single point and bands in a field in VASP, 6 runs (10 atoms): 245 to 619 s each on 16 vCPUs (AMD EPYC, Intel Xeon).", "r²SCAN+rVV10 single point and bands in VASP (10 atoms): 313 s on 16 vCPUs (AMD EPYC).", "r²SCAN+rVV10 single point and bands in a field in VASP, 6 runs (10 atoms): 206 to 490 s each on 32 vCPUs (AMD EPYC, Intel Xeon).", "r²SCAN+rVV10 single point and bands in VASP (10 atoms): 288 s on 32 vCPUs (AMD EPYC).", "rev-vdW-DF2 relaxation in VASP, 2 runs (5 to 10 atoms): 187 to 521 s each on 8 vCPUs (AMD EPYC).", "rev-vdW-DF2 relaxation in VASP (10 atoms): 442 s on 16 vCPUs (AMD EPYC).", "rev-vdW-DF2 single point and bands in a field in VASP, 6 runs (10 atoms): 135 to 384 s each on 16 vCPUs (AMD EPYC, Intel Xeon).", "rev-vdW-DF2 single point and bands in VASP (10 atoms): 146 s on 16 vCPUs (AMD EPYC).", "rev-vdW-DF2 single point and bands in a field in VASP, 6 runs (10 atoms): 150 to 345 s each on 32 vCPUs (AMD EPYC, Intel Xeon).", "rev-vdW-DF2 single point and bands in VASP (10 atoms): 132 s on 32 vCPUs (AMD EPYC).", "LDA relaxation in VASP, 2 runs (5 to 10 atoms): 60 to 303 s each on 8 vCPUs (AMD EPYC, Intel Xeon).", "LDA relaxation in VASP (10 atoms): 430 s on 16 vCPUs (AMD EPYC).", "LDA single point and bands in a field in VASP, 6 runs (10 atoms): 108 to 260 s each on 16 vCPUs (AMD EPYC).", "LDA single point and bands in VASP (10 atoms): 133 s on 16 vCPUs (AMD EPYC).", "LDA single point and bands in a field in VASP, 6 runs (10 atoms): 86 to 199 s each on 32 vCPUs (AMD EPYC, Intel Xeon).", "LDA single point and bands in VASP (10 atoms): 78 s on 32 vCPUs (Intel Xeon).", "HSE06-D3(BJ) single point in VASP, 3 runs (10 atoms): 856 to 1,174 s each on 32 vCPUs (AMD EPYC, Intel Xeon)."]}